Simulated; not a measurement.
{"formula": "NaAlSiO4", "space_group": "Pca2_1", "property": "point defect", "of": {"defect": "Si on Al's site", "site": ["Al", "4a", 0.0274, 0.9404, 0.7491]}, "method": {"name": "DD-RSH-CAM supercell at one k-point, with the atoms held where r²SCAN left them after a search in PBEsol, and corrected for its size", "program": "VASP 6.6.1, with our DFT code for the band gap and the permittivities, and pydefect 0.10.1 for the correction"}, "notes": ["VASP then ran DD-RSH-CAM on four of the defect's structures and on the perfect cell, with the atoms held. Those are the states that were stable in r²SCAN or might become so, and the hybrid hasn't tested any other charge. The valence-band top is the perfect cell's highest level, moved by r²SCAN's step from its k-point to the true top, and the gap of 9.7 eV is DD-RSH-CAM's by our DFT code. DD-RSH-CAM's share of exact exchange falls from 100% at short range to 43% at long range, which is the inverse of the crystal's electronic permittivity, and is half way between at 0.4 Å.", "Only the nearest neighbours are listed, so longer bonds may be left out.", "In our tests on nine oxides of Zn, Cd or main-group metals, DD-RSH-CAM's gap was always wider than the measured one, by 0.7 eV on average. So this gap may be too wide, and levels may lie nearer one edge or both than is given.", "The remaining notes are on the crystal's structure and ground state.", "The gap in r²SCAN is typically 20 to 30% too narrow, by our tests."], "caution": "Some of these results are doubtful; see the notes after them.", "structure": {"cell": {"a": 10.259, "b": 5.16, "c": 13.999}, "sites": [["Na", "4a", 0.0243, 0.0487, 0], ["Na", "4a", 0.2123, 0.5582, 0.2476], ["Al", "4a", 0.0274, 0.9404, 0.7491], ["Al", "4a", 0.2203, 0.5472, -0.003], ["Si", "4a", 0.0312, 0.4412, 0.6224], ["Si", "4a", 0.2225, 0.0468, 0.3741], ["O", "4a", 0.0024, 0.856, 0.1515], ["O", "4a", -0.0075, 0.6241, 0.7124], ["O", "4a", 0.0575, 0.4882, 0.0296], ["O", "4a", 0.0708, 0.9875, 0.3482], ["O", "4a", 0.1837, 0.483, 0.5975], ["O", "4a", 0.1908, 0.9628, 0.7825], ["O", "4a", 0.2632, 0.8754, 0.4667], ["O", "4a", 0.2444, 0.3517, 0.3979]], "relaxed_in": "r²SCAN", "starting_structure": "a measured one from the Crystallography Open Database"}, "values": {"host_band_gap_eV": 9.68, "stable_charges": [1, -1], "further_charges_may_be_stable": true, "transition_levels": [{"charges": "+1/-1", "above_valence_band_eV": 8.58, "below_conduction_band_eV": 1.09}]}, "ground_state": {"method": "r²SCAN", "program": "our DFT code", "energy_above_hull_meV_per_atom": 0, "magnetic_order": "none"}, "notes_on_the_results": {"notes": ["Charges from +1 to −1 were calculated, in a supercell of 112 atoms whose images lie 10.3 Å apart. There, at one mean-value k-point, away from Γ, VASP relaxed 13 defect structures with PBEsol, and then, with r²SCAN, the best at each charge that the defect held. A relaxation stops, often at its first step in the second functional, once it is predicted to gain under 4 meV more in the first or 8 meV in the second, and that gain is counted. One that runs out of steps may have up to 50 meV left. The size correction (after Kumagai and Oba) uses a static permittivity of 4.6 to 5.6 by axis. Of two sites it is on the one that is lowest at a charge of +1, by 0.08 eV in PBEsol. Its other charges were started only there, and on another site its levels may differ.", "As the Fermi level rises through the gap, the defect's charge goes from +1 to −1. (+1/−1) lies 8.58 eV above the valence-band top and 1.09 eV below the conduction-band bottom. It takes more than one electron at once (negative U), and there the charge 0 lies 0.66 eV higher.", "Counting from the valence-band top, the study from r²SCAN's energies, in HSE06's gap of 6.5 eV, has (+1/0) at 5.60 eV. That puts (+1/0) 0.92 eV below HSE06's conduction-band bottom. That study's energy at a charge of 0 isn't plain r²SCAN's, whose self-interaction tends to spread a carrier. The trapped electron's energy is taken from its orbital, as calculated in the same structure without that carrier. Not all of that study's levels are settled.", "At a charge of +1, it has 4 O at 1.63 Å, where Al had 4 O at 1.75 Å. At a charge of −1, it has 3 O at 1.72 to 1.76 Å, where Al had 4 O at 1.75 Å (of which 1 O is now 3.20 Å away), and one O atom has moved 1.6 Å away from the defect's site.", "At a charge of +1, DD-RSH-CAM leaves a force of 0.8 eV/Å, net of any in the perfect cell, on an atom, so that state might gain up to some tenths of an eV by relaxing. With self-interaction taken out, the study in r²SCAN traps an electron 0.92 eV from the conduction-band bottom, at a charge of 0. Methods can differ by half an eV or more on such a carrier, even on one structure.", "No starting structure put a second electron into the first one's distortion, so a state with two may lie lower than any here, which would deepen its level or add one."], "on_the_method": {"known_error": "This sort of defect wasn't checked systematically, but donors' levels deeper than 0.1 eV were 0.4 eV from measured ones on average, and anion vacancies' 0.2 eV."}}, "run_times": {"this_property": ["Our DFT code, r²SCAN DFPT permittivity and Born charges with their ground state (56 atoms, 16 k-points, further k-points of its own for the field's response): 72 s on 16 vCPUs (Intel Xeon).", "Our DFT code, RPA@r²SCAN dielectric matrix at one q-point with its ground state (56 atoms, 2 k-points, 3,091 empty bands, 100 eV screening cutoff): 10 min on 16 vCPUs (Intel Xeon).", "Our DFT code, DD-RSH-CAM single point (56 atoms, 8 k-points): 3.1 min on 32 vCPUs (Intel Xeon).", "Our DFT code, r²SCAN single point (56 atoms, 16 k-points): 35 s on 4 vCPUs (AMD EPYC).", "Our DFT code, HSE06 single point (56 atoms, 8 k-points): 2.1 min on 32 vCPUs (AMD EPYC).", "Our DFT code, r²SCAN single point with band energies (56 atoms, 32 k-points, bands at 4 k-points): 24 s on 16 vCPUs (AMD EPYC).", "Our DFT code, r²SCAN DFPT Γ-point phonons, permittivity and Born charges with their ground state (56 atoms, 16 k-points, further k-points of its own for the field's response): 3.6 min on 16 vCPUs (AMD EPYC).", "pydefect, finite-size charge corrections, 17 runs: 2 to 4 s each on 4 vCPUs, summing to 43 s.", "Its runs, timed or not, include those on the perfect crystal, and the semilocal search for the defect's structures."]}}